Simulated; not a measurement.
{"series": "Permittivity and gap: perovskite ASnO₃, stress-free", "what_changes": "A", "about": "These values are gathered from the members' own records, and the series may have further members that aren't given here. A pair of members is compared in the methods that have both. The methods disagree on it if two put it in opposite orders, each by more than any stated margin, and it's otherwise too close to tell if one is within that margin. Signs are counted likewise. A percentage is null where the mean size is within the margin. Agreement between methods doesn't show that they're right.", "quantities": [{"quantity": "1000 over the mean static permittivity", "methods_and_checks": ["DFT in VASP at 0 K, in small ordered cells, from structures that the learned potential PET-MAD proposed. Each functional has its own relaxations. A ferroelectric cell's permittivity is that of one frozen domain. So a dopant or strain that makes it more polar can lower it here, and yet raise it at room temperature, by bringing the Curie point nearer. No such permittivity has a check against measurements. Of the checks against measurements that bear on such cells, r²SCAN+rVV10 passed 2 and missed none, as the members' records say."], "members": [{"member": "Ba", "note": "Its own record lists a doubt.", "r²SCAN+rVV10": 54.6, "PBEsol": 46.8, "LDA": 49.2}, {"member": "Ca", "r²SCAN+rVV10": 61.7, "PBEsol": 53.8, "LDA": 57.5}, {"member": "Cd", "note": "Its own record lists a doubt.", "r²SCAN+rVV10": 40.2, "PBEsol": 21.3, "LDA": 20.8}, {"member": "Pb", "note": "By formal charges, its ions' shifts give a polarisation in µC/cm² of 27.6 in r²SCAN+rVV10, 30.8 in PBEsol and 31 in the LDA. Its own record lists a doubt.", "r²SCAN+rVV10": 15.2, "PBEsol": 19.7, "LDA": 20.0}, {"member": "Sr", "r²SCAN+rVV10": 62.4, "PBEsol": 58.4, "LDA": 62.4}], "agreement": {"margin": 0.6, "all methods": {"on_each_member's_sign": {"agree": 5, "disagree": 0}, "on_each_pair's_order": {"agree": 10, "disagree": 0}}, "PBEsol against r²SCAN+rVV10": {"on_each_member's_sign": {"agree": 5, "disagree": 0}, "on_each_pair's_order": {"agree": 10, "disagree": 0}, "mean_difference": -6.82, "mean_absolute_difference_as_percent_of_the_mean_size": 18.4, "mean_absolute_difference_in_changes_between_members_as_percent_of_their_mean_size": 43.7}, "LDA against r²SCAN+rVV10": {"on_each_member's_sign": {"agree": 5, "disagree": 0}, "on_each_pair's_order": {"agree": 10, "disagree": 0}, "mean_difference": -4.84, "mean_absolute_difference_as_percent_of_the_mean_size": 14.4, "mean_absolute_difference_in_changes_between_members_as_percent_of_their_mean_size": 46.4}}}, {"quantity": "the permittivity between fields of ±1 MV/cm along the most polarisable axis", "methods_and_checks": ["DFT in VASP at 0 K, in small ordered cells, from structures that the learned potential PET-MAD proposed. Each functional has its own relaxations. For such cells it has no check against measurements."], "members": [{"member": "Ba", "note": "Its own record lists a doubt.", "r²SCAN+rVV10": 18.3, "PBEsol": 21.4, "LDA": 20.4}, {"member": "Ca", "r²SCAN+rVV10": 20.3, "PBEsol": 25.5, "LDA": 23.4}, {"member": "Cd", "note": "Its own record lists a doubt.", "r²SCAN+rVV10": 43.3, "PBEsol": 90.2, "LDA": 93.4}, {"member": "Pb", "note": "Its own record lists a doubt.", "r²SCAN+rVV10": 74.9, "PBEsol": 52.3, "LDA": 51.5}, {"member": "Sr", "r²SCAN+rVV10": 16.3, "PBEsol": 18.0, "LDA": 16.7}], "agreement": {"margin": 1.5, "all methods": {"on_each_member's_sign": {"agree": 5, "disagree": 0}, "on_each_pair's_order": {"agree": 9, "disagree": 1}}, "PBEsol against r²SCAN+rVV10": {"on_each_member's_sign": {"agree": 5, "disagree": 0}, "on_each_pair's_order": {"agree": 9, "disagree": 1}, "mean_difference": 6.86, "mean_absolute_difference_as_percent_of_the_mean_size": 45.9, "mean_absolute_difference_in_changes_between_members_as_percent_of_their_mean_size": 100.2}, "LDA against r²SCAN+rVV10": {"on_each_member's_sign": {"agree": 5, "disagree": 0}, "on_each_pair's_order": {"agree": 9, "disagree": 1}, "mean_difference": 6.46, "mean_absolute_difference_as_percent_of_the_mean_size": 45.7, "mean_absolute_difference_in_changes_between_members_as_percent_of_their_mean_size": 105.3}}}, {"quantity": "the gap, in eV", "methods_and_checks": ["DFT in VASP at 0 K, in small ordered cells, from structures that the learned potential PET-MAD proposed. Each functional has its own relaxations, but for the hybrids and any G₀W₀, which are on the r²SCAN+rVV10 structures. Of the checks against measurements that bear on such cells, HSE06 passed 1 and missed none, as the members' records say."], "members": [{"member": "Ba", "note": "Its own record lists a doubt.", "r²SCAN+rVV10": 1.62, "PBEsol": 0.97, "LDA": 1.22, "HSE06": 2.63, "dielectric-dependent hybrid": 2.9, "G₀W₀": 2.7}, {"member": "Ca", "r²SCAN+rVV10": 3.3, "PBEsol": 2.6, "LDA": 2.86, "HSE06": 4.28, "dielectric-dependent hybrid": 4.84}, {"member": "Cd", "note": "Its own record lists a doubt.", "r²SCAN+rVV10": 1.62, "PBEsol": 0.88, "LDA": 1.1, "HSE06": 2.65, "dielectric-dependent hybrid": 2.82}, {"member": "Pb", "note": "Its own record lists a doubt.", "r²SCAN+rVV10": 2.2, "PBEsol": 1.58, "LDA": 1.72, "HSE06": 2.86, "dielectric-dependent hybrid": 2.91}, {"member": "Sr", "r²SCAN+rVV10": 2.67, "PBEsol": 2.01, "LDA": 2.27, "HSE06": 3.63, "dielectric-dependent hybrid": 4.14}], "agreement": {"margin": 0.02, "all methods": {"on_each_member's_sign": {"agree": 5, "disagree": 0}, "on_each_pair's_order": {"agree": 8, "disagree": 0, "too_close_to_tell": 2}}, "PBEsol against r²SCAN+rVV10": {"on_each_member's_sign": {"agree": 5, "disagree": 0}, "on_each_pair's_order": {"agree": 9, "disagree": 0, "too_close_to_tell": 1}, "mean_difference": -0.674, "mean_absolute_difference_as_percent_of_the_mean_size": 29.5, "mean_absolute_difference_in_changes_between_members_as_percent_of_their_mean_size": 6.6}, "LDA against r²SCAN+rVV10": {"on_each_member's_sign": {"agree": 5, "disagree": 0}, "on_each_pair's_order": {"agree": 9, "disagree": 0, "too_close_to_tell": 1}, "mean_difference": -0.448, "mean_absolute_difference_as_percent_of_the_mean_size": 19.6, "mean_absolute_difference_in_changes_between_members_as_percent_of_their_mean_size": 7.3}, "HSE06 against r²SCAN+rVV10": {"on_each_member's_sign": {"agree": 5, "disagree": 0}, "on_each_pair's_order": {"agree": 9, "disagree": 0, "too_close_to_tell": 1}, "mean_difference": 0.928, "mean_absolute_difference_as_percent_of_the_mean_size": 40.7, "mean_absolute_difference_in_changes_between_members_as_percent_of_their_mean_size": 17.9}, "dielectric-dependent hybrid against r²SCAN+rVV10": {"on_each_member's_sign": {"agree": 5, "disagree": 0}, "on_each_pair's_order": {"agree": 8, "disagree": 0, "too_close_to_tell": 2}, "mean_difference": 1.24, "mean_absolute_difference_as_percent_of_the_mean_size": 54.3, "mean_absolute_difference_in_changes_between_members_as_percent_of_their_mean_size": 43.8}}}]}